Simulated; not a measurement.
{"formula": "ZnSiTeO6", "space_group": "P-31c", "property": "refractive index and optical absorption", "method": {"name": "r²SCAN by independent particles, moved to HSE06's gap, without excitons, local fields, phonons or spin–orbit coupling", "program": "dft", "known_error": "In our tests on 54 crystals with direct gaps over 1.2 eV, it missed the refractive index measured below the gap by 3% on average, while Abbe numbers were about a quarter too high, and absorption near the edge was often only half the measured."}, "notes": ["If p, d or f levels of Te form a band edge, spin–orbit coupling mixes them, which can brighten a weak or forbidden transition, though not one that parity forbids, and can shrink the spread between polarisations.", "The remaining notes are on the crystal's structure and ground state.", "The gap in r²SCAN is typically 20 to 30% too narrow, by our tests."], "structure": {"cell": {"a": 4.864, "c": 8.991}, "sites": [["Zn", "2b", 0, 0, 0], ["Si", "2c", "1/3", "2/3", 0.25], ["Te", "2d", "2/3", "1/3", 0.25], ["O", "12i", 0.0201, 0.3719, 0.1376]], "relaxed_in": "r²SCAN", "starting_structure": "a calculated one from the Alexandria database"}, "values": {"refractive_index_at_long_wavelengths": 1.88, "electronic_permittivity": 3.53, "refractive_index_at_589_nm": 1.91, "refractive_index_at_589_nm_by_polarisation": {"across c": 1.94, "along c": 1.84}, "birefringence_at_long_wavelengths": 0.092, "birefringence_at_589_nm": 0.096, "abbe_number": 49, "onset_of_direct_absorption_at_1_per_μm_eV": 4.83, "onset_above_band_gap_eV": 0.27, "onset_of_direct_absorption_at_10_per_μm_eV": 5.77, "direct_absorption_at_589_nm_per_μm": 0, "efficiency_of_an_ideal_solar_cell_0.5_μm_thick_by_direct_absorption_percent": 0.0}, "ground_state": {"method": "r²SCAN", "program": "dft", "energy_above_hull_meV_per_atom": 62, "magnetic_order": "none"}, "notes_on_the_results": {"notes": ["Every transition is moved up by 1.22 eV, which makes the least direct gap 4.75 eV, as in HSE06. The band gap in HSE06 is 4.57 eV, and without phonons nothing is absorbed between the two.", "The transition across r²SCAN's least direct gap, at Γ, is forbidden or nearly so: its Kane energy 2|p|²/m is under 0.01 eV. The first transition at that point whose mean Kane energy is 1 eV or more lies 0.04 eV higher.", "Some polarisation reaches 1 per μm at 4.79 eV, and at 5.19 eV all of them do, a spread of 0.40 eV. By axis, it is first reached at 5.19 eV across c and 4.79 eV along c.", "Up to 12 eV, the mean ε₂, smoothed by 0.1 eV, has peaks of 2.1 at 6.6 eV and 4.3 at 10.2 eV.", "The onsets share the error of HSE06's gap. In our tests on crystals other than halides to which it gave 4 to 6 eV, HSE06 missed 14 measured band gaps by 0.4 eV on average, nearly always too narrow, and 28 edges of absorption by as much, either way."]}, "run_times": {"this_property": ["HSE06 single point with band energies (18 atoms, 48 k-points, bands at 3 k-points): 23 s on 16 vCPUs (AMD EPYC).", "r²SCAN single point with independent-particle optics, 2 runs (18 atoms, 144 k-points): 15 s (1 k-point for the optics, 29 empty bands) and 8.1 min (45 empty bands, k·p interpolation between the k-points) on 4 vCPUs (AMD EPYC).", "Together these used 39 vCPU-minutes."]}}